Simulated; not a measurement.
{"formula": "C15H15F2NO3", "space_group": "P-1", "property": "electric field gradients and quadrupole couplings", "method": {"name": "r²SCAN+rVV10", "program": "dft", "known_error": "In our tests on 74 crystals, 83 quadrupole couplings of various elements lay typically 10% from the measured ones, and within 25% four times in five, though small ones can be far off."}, "notes": ["The gradients are for atoms at rest. Vzz is the tensor's principal value of largest size. A coupling is the size of eQVzz/h, for the isotope's tabulated quadrupole moment Q (Stone, IAEA, INDC(NDS)-0833, 2021). A site's number counts its element's sites in the structure's order.", "Our tests had no ²H, and no ¹⁴N in a molecule. Where water or a CH₃, NH₃ or NH₄ group turns, a measured coupling is an average, and can be far smaller.", "The remaining notes are on the crystal's structure and ground state.", "In a crystal of molecules, the gap in r²SCAN+rVV10 was typically 35 to 45% narrower than by G₀W₀ in our tests."], "caution": "Some of these results are doubtful; see the notes after them.", "values": {"sites": {"C1": {"Vzz_1e21_V_per_m2": -2.82, "asymmetry": 0.04}, "C2": {"Vzz_1e21_V_per_m2": 3.29, "asymmetry": 0.67}, "C3": {"Vzz_1e21_V_per_m2": 2.27, "asymmetry": 0.18}, "C4": {"Vzz_1e21_V_per_m2": 2.36, "asymmetry": 0.3}, "C5": {"Vzz_1e21_V_per_m2": 2.05, "asymmetry": 0.34}, "C6": {"Vzz_1e21_V_per_m2": -0.71, "asymmetry": 0.63}, "C7": {"Vzz_1e21_V_per_m2": 4.43, "asymmetry": 0.87}, "C8": {"Vzz_1e21_V_per_m2": 5.24, "asymmetry": 0.04}, "C9": {"Vzz_1e21_V_per_m2": -1.0, "asymmetry": 0.98}, "C10": {"Vzz_1e21_V_per_m2": 2.77, "asymmetry": 0.3}, "C11": {"Vzz_1e21_V_per_m2": 1.26, "asymmetry": 0.18}, "C12": {"Vzz_1e21_V_per_m2": 1.97, "asymmetry": 0.21}, "C13": {"Vzz_1e21_V_per_m2": 3.41, "asymmetry": 0.13}, "C14": {"Vzz_1e21_V_per_m2": 4.16, "asymmetry": 0.74}, "C15": {"Vzz_1e21_V_per_m2": 2.97, "asymmetry": 0.96}, "H1": {"Vzz_1e21_V_per_m2": 2.77, "asymmetry": 0.07, "isotope": "2H", "quadrupole_coupling_size_MHz": 0.191, "highest_NQR_line_MHz": 0.147}, "H2": {"Vzz_1e21_V_per_m2": 2.83, "asymmetry": 0.08, "isotope": "2H", "quadrupole_coupling_size_MHz": 0.196, "highest_NQR_line_MHz": 0.151}, "H3": {"Vzz_1e21_V_per_m2": 2.91, "asymmetry": 0.07, "isotope": "2H", "quadrupole_coupling_size_MHz": 0.201, "highest_NQR_line_MHz": 0.154}, "H4": {"Vzz_1e21_V_per_m2": 2.7, "asymmetry": 0.02, "isotope": "2H", "quadrupole_coupling_size_MHz": 0.186, "highest_NQR_line_MHz": 0.141}, "H5": {"Vzz_1e21_V_per_m2": 2.75, "asymmetry": 0.08, "isotope": "2H", "quadrupole_coupling_size_MHz": 0.19, "highest_NQR_line_MHz": 0.146}, "H6": {"Vzz_1e21_V_per_m2": 2.84, "asymmetry": 0.04, "isotope": "2H", "quadrupole_coupling_size_MHz": 0.196, "highest_NQR_line_MHz": 0.149}, "H7": {"Vzz_1e21_V_per_m2": 2.78, "asymmetry": 0.03, "isotope": "2H", "quadrupole_coupling_size_MHz": 0.192, "highest_NQR_line_MHz": 0.146}, "H8": {"Vzz_1e21_V_per_m2": 2.73, "asymmetry": 0.08, "isotope": "2H", "quadrupole_coupling_size_MHz": 0.189, "highest_NQR_line_MHz": 0.145}, "H9": {"Vzz_1e21_V_per_m2": 2.78, "asymmetry": 0.1, "isotope": "2H", "quadrupole_coupling_size_MHz": 0.192, "highest_NQR_line_MHz": 0.149}, "H10": {"Vzz_1e21_V_per_m2": 2.77, "asymmetry": 0.08, "isotope": "2H", "quadrupole_coupling_size_MHz": 0.191, "highest_NQR_line_MHz": 0.148}, "H11": {"Vzz_1e21_V_per_m2": 2.73, "asymmetry": 0.07, "isotope": "2H", "quadrupole_coupling_size_MHz": 0.188, "highest_NQR_line_MHz": 0.145}, "H12": {"Vzz_1e21_V_per_m2": 2.74, "asymmetry": 0.07, "isotope": "2H", "quadrupole_coupling_size_MHz": 0.189, "highest_NQR_line_MHz": 0.145}, "H13": {"Vzz_1e21_V_per_m2": 2.74, "asymmetry": 0.03, "isotope": "2H", "quadrupole_coupling_size_MHz": 0.189, "highest_NQR_line_MHz": 0.143}, "H14": {"Vzz_1e21_V_per_m2": 2.79, "asymmetry": 0.04, "isotope": "2H", "quadrupole_coupling_size_MHz": 0.193, "highest_NQR_line_MHz": 0.147}, "H15": {"Vzz_1e21_V_per_m2": 2.89, "asymmetry": 0.07, "isotope": "2H", "quadrupole_coupling_size_MHz": 0.2, "highest_NQR_line_MHz": 0.154}, "O1": {"Vzz_1e21_V_per_m2": -14.2, "asymmetry": 0.19, "isotope": "17O", "quadrupole_coupling_size_MHz": 8.77, "highest_NQR_line_MHz": 2.61}, "O2": {"Vzz_1e21_V_per_m2": 15.6, "asymmetry": 0.38, "isotope": "17O", "quadrupole_coupling_size_MHz": 9.67, "highest_NQR_line_MHz": 2.82}, "O3": {"Vzz_1e21_V_per_m2": -14.7, "asymmetry": 0.04, "isotope": "17O", "quadrupole_coupling_size_MHz": 9.12, "highest_NQR_line_MHz": 2.74}, "N": {"Vzz_1e21_V_per_m2": -7.45, "asymmetry": 0.13, "Vzz_axis": "at 88° to its shortest bond (to C)", "isotope": "14N", "quadrupole_coupling_size_MHz": 3.68, "highest_NQR_line_MHz": 2.88}, "F1": {"Vzz_1e21_V_per_m2": 27.4, "asymmetry": 0.14}, "F2": {"Vzz_1e21_V_per_m2": 27.4, "asymmetry": 0.16}}}, "structure": {"cell": {"a": 8.218, "b": 8.925, "c": 9.886, "alpha": 69.04, "beta": 73.43, "gamma": 84.43}, "sites": [["C", "2i", 0.027, 0.1448, 0.2984], ["C", "2i", 0.031, 0.4111, 0.2676], ["C", "2i", 0.0489, 0.1248, 0.6493], ["C", "2i", 0.0779, -0.0099, 0.3064], ["C", "2i", 0.1438, 0.8122, 0.6679], ["C", "2i", 0.1563, 0.6361, 0.6918], ["C", "2i", 0.2172, 0.0805, 0.614], ["C", "2i", 0.2202, 0.8671, 1.0091], ["C", "2i", 0.2274, 0.5473, 0.8305], ["C", "2i", 0.2289, 0.3697, 0.8734], ["C", "2i", 0.2607, 0.5975, 0.5539], ["C", "2i", 0.2698, 0.9256, 0.6221], ["C", "2i", 0.3111, 0.2778, 0.2294], ["C", "2i", 0.3662, 0.2842, 0.8388], ["C", "2i", 0.3747, 0.1081, 0.8767], ["H", "2i", 0.0175, 0.2472, 0.6446], ["H", "2i", 0.0876, 0.8351, 0.0629], ["H", "2i", 0.112, 0.303, 0.9357], ["H", "2i", 0.1512, 0.5806, 0.9261], ["H", "2i", 0.2109, 0.9585, 0.2783], ["H", "2i", 0.2149, 0.6636, 0.4557], ["H", "2i", 0.2537, 0.4696, 0.574], ["H", "2i", 0.2945, 0.8165, 0.0901], ["H", "2i", 0.2694, 0.8273, 0.9131], ["H", "2i", 0.3502, 0.1726, 0.3113], ["H", "2i", 0.3485, 0.3873, 0.2379], ["H", "2i", 0.3718, 0.2726, 0.1175], ["H", "2i", 0.356, 0.593, 0.8019], ["H", "2i", 0.3934, 0.6306, 0.5281], ["H", "2i", 0.4035, 0.8967, 0.5933], ["O", "2i", 0.0857, 0.5433, 0.2436], ["O", "2i", 0.225, 0.0397, 0.9592], ["O", "2i", 0.4978, 0.9627, 0.1638], ["N", "2i", 0.1285, 0.2792, 0.26], ["F", "2i", 0.3388, 0.1946, 0.569], ["F", "2i", 0.4823, 0.6438, 0.239]], "relaxed_in": "r²SCAN+rVV10", "starting_structure": "a measured one from the Crystallography Open Database"}, "ground_state": {"method": "r²SCAN+rVV10", "program": "dft", "energy_above_hull_meV_per_atom": 243, "magnetic_order": "none"}, "notes_on_the_results": {"notes": ["By Löwdin's projections, N's p orbital along the axis of Vzz holds 1.55 electrons, and the two across it 1.18 each on average. These counts move charge from anions to cations, so they compare only between sites with like neighbours, and to about 0.03 electron. In our tests such counts followed large changes of a gradient, but not always those of about 10%.", "Where the asymmetry is near 1, Vzz's sign and axis say little.", "The remaining notes are on the crystal's structure and ground state.", "Its volume ends 9% smaller than in the measured structure from which it began. The calculation leaves out thermal and zero-point expansion."]}, "run_times": {"this_property": ["r²SCAN+rVV10 single point with electric field gradients (72 atoms, 72 k-points): 31 s on 16 vCPUs (AMD EPYC).", "r²SCAN+rVV10 single point (72 atoms, 72 k-points): 49 s on 16 vCPUs (AMD EPYC).", "Together these used 21 vCPU-minutes."]}}